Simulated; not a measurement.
{"formula": "K2UF6", "space_group": "P-62m", "property": "effective masses", "method": {"name": "r²SCAN+U without spin–orbit coupling or phonons, as the bare bands' conductivity masses, averaged over each edge's carriers at 300 K", "program": "The DFT code and BoltzTraP2 26.3.1"}, "notes": ["A carrier's mass is the harmonic mean over directions.", "The distance to the next band is the least at one k-point, among the states within 0.1 eV of the edge.", "The moments are held in their order, which a real crystal may have lost at 300 K. Another order, even of nearly the same energy, can halve or double a heavy mass.", "Values are capped at 50 mₑ. A heavier mass is only rough, and the interpolation's noise can make it far too light.", "These masses can depend strongly on the U, and with the same U two codes differed by a quarter in one of our tests. Real carriers in such a crystal may hop as small polarons, which are left out.", "In reality an actinide's 5f bands are much changed by spin–orbit coupling and by correlation, which are left out, so the figures for any edge that is made of them are only a rough guide.", "The remaining notes are on the crystal's structure and ground state.", "The ground state's moments on uranium are the spins alone, without the orbital moments that spin–orbit coupling brings. The real moments on uranium, and their order, may be quite different, or they may vanish.", "In our tests on UO₂, CeO₂ and CeF₃, the gap in r²SCAN+U was about 1 to 3 eV too narrow (against the measured gaps in Chen and Kaltsoyannis, J. Phys. Chem. C 126, 11426, 2022; Lukens et al., Chemical Science, 2023; and Itoh et al., Journal of Luminescence, 2009).", "With spin–orbit coupling a gap in r²SCAN+U is usually too narrow, so it needn't be nearer the real one than the gap without.", "r²SCAN+U can choose the wrong magnetic order, or give one to a crystal that really has none."], "caution": "Some of these results are doubtful; see the notes after them.", "values": {"electron_mass_mₑ": "over 50", "electron_masses_by_direction_mₑ": {"in the ab plane": "over 50", "along c": "over 50"}, "electron_density_of_states_mass_mₑ": "over 50", "distance_to_the_next_conduction_band_of_its_spin_eV": 0.0, "hole_mass_mₑ": "over 50", "hole_masses_by_direction_mₑ": {"in the ab plane": "over 50", "along c": "over 50"}, "hole_density_of_states_mass_mₑ": 39, "effective_density_of_valence_states_at_300_K_per_cm3": 6.1e+21, "distance_to_the_next_valence_band_of_its_spin_eV": 0.08}, "structure": {"cell": {"a": 6.548, "c": 3.713}, "sites": [["K", "2c", "1/3", "2/3", 0], ["U", "1b", 0, 0, 0.5], ["F", "3f", 0.2272, 0, 0], ["F", "3g", 0.6536, 0, 0.5]], "relaxed_in": "r²SCAN+U (U = 1 eV on uranium)", "starting_structure": "a measured one from the Crystallography Open Database"}, "ground_state": {"method": "r²SCAN+U", "program": "dft", "energy_above_hull_meV_per_atom": 0, "magnetic_order": "antiferromagnetic"}, "notes_on_the_results": {"notes": ["Electrons: 15000 mₑ in the ab plane and 1300 along c, with a harmonic mean of 3200. Their density-of-states mass, with all bands and valleys, is 62 mₑ. Two bands of one spin meet at the edge.", "Holes: 500 mₑ in the ab plane and 2900 along c, with a harmonic mean of 690. Their density-of-states mass, with all bands and valleys, is 39.0 mₑ. At the edge's own wavevector, the next band of its spin lies 0.10 eV lower. Among the states within 0.1 eV of the edge, that vertical distance falls to about 0.08 eV.", "The gap of these bands, 1.97 eV, is well under HSE06's, 3.56, so their edges may be other states than the real ones, or have other shapes.", "The magnetic cell is twice as large as the crystal's primitive cell. That folds the bands, so the next band can be the same one, brought from another wavevector."], "on_the_method": {"known_error": "We have no test on magnets or on bands as narrow as its electrons' and holes', whose masses depend strongly on the functional and the U, and whose real carriers often hop as small polarons."}}, "run_times": {"this_property": ["r²SCAN+U single point with band energies, 4 runs (18 atoms, 180 k-points, spin-polarised): from 20 s (bands at 32 k-points) to 93 s (bands at 320 k-points) on 16 vCPUs (AMD EPYC), summing to 3.7 min.", "r²SCAN+U single point with band energies (18 atoms, 180 k-points, bands at 1 k-point, spin-polarised): 32 s on 4 vCPUs (AMD EPYC).", "BoltzTraP2, band interpolation and Boltzmann transport (18 atoms, 8 bands, 32 irreducible k-points): 6 s on 4 vCPUs (AMD EPYC).", "Together these used 62 vCPU-minutes."]}}